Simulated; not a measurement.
{"formula": "Mg3(PO4)2", "space_group": "P2_1/c", "property": "the cohesive energy", "method": {"name": "diffusion Monte Carlo on cohesion, starting from the crystal as relaxed in r²SCAN", "program": "QMCPACK 4.4.0; Quantum ESPRESSO 7.5", "as_run": ["QMCPACK calculated the energy by diffusion Monte Carlo, with the nodes of LDA's orbitals, for the structure that r²SCAN relaxed, and moved no atom."], "by_quantity": ["cohesive energy: diffusion Monte Carlo"], "in_general": "Fixed-node diffusion Monte Carlo on LDA's orbitals with ccECP pseudopotentials, extrapolated from two supercells and two time steps, without vibrations or spin–orbit coupling. In our tests this set-up missed twelve simple crystals' measurements without zero-point energy (Goldzak et al., 2022) by 0.05 eV per atom on average and 0.12 at most. r²SCAN's average was 0.06. This set-up missed some compounds of Ti or later groups' metals by up to 0.8. Quantum ESPRESSO gives the crystal's orbitals and size corrections, and QMCPACK its energy. The free atoms are QMCPACK's on PySCF's orbitals, or PySCF's alone for H, Li, Be, Na and Mg. Our own scripts extrapolate the energies.", "caveats": ["The error is that of the walks' statistics and of the extrapolation from two supercells to an endless crystal, with an allowance for the fixed nodes and the pseudopotentials. That allowance, 0.06 eV per atom, mostly cancels between two forms of one formula. But a run scatters by about 0.02, or about its statistical error where that is larger, and such scatter doesn't cancel."]}, "notes": ["QMCPACK calculated the energy by diffusion Monte Carlo, with the nodes of LDA's orbitals, for the structure that r²SCAN relaxed, and moved no atom.", "The error is that of the walks' statistics and of the extrapolation from two supercells to an endless crystal, with an allowance for the fixed nodes and the pseudopotentials. That allowance, 0.06 eV per atom, mostly cancels between two forms of one formula. But a run scatters by about 0.02, or about its statistical error where that is larger, and such scatter doesn't cancel. The statistical error is a chosen aim, which longer walks would lower."], "structure": {"cell": {"a": 5.085, "b": 8.208, "c": 8.847, "beta": 120.93}, "sites": [["Mg", "2a", 0, 0, 0], ["Mg", "4e", 0.0119, 0.1435, 0.6077], ["P", "4e", 0.3364, 0.6952, 0.3011], ["O", "4e", 0.1825, 0.6354, 0.7395], ["O", "4e", 0.1922, 0.5753, 0.145], ["O", "4e", 0.26, 0.6449, 0.4417], ["O", "4e", 0.3172, 0.1988, 0.1233]], "relaxed_in": "r²SCAN", "starting_structure": "a measured one from the Crystallography Open Database"}, "values": {"cohesive_energy_by_diffusion_Monte_Carlo_in_eV_per_atom": 5.49, "correction_by_diffusion_Monte_Carlo_to_the_cohesive_energy_in_eV_per_atom": -0.03}, "notes_on_the_results": {"notes": ["Cohesive energy by diffusion Monte Carlo: 5.49 ± 0.07 eV per atom, from free atoms with the same pseudopotentials, without zero-point motion.", "r²SCAN itself gives 5.52 eV per atom, so the correction by diffusion Monte Carlo is −0.03 ± 0.07.", "The walks were in supercells of 26 and 78 atoms at a time step of 0.025 Ha⁻¹, and in the smaller at 0.05 too. Their cohesive energies were first corrected in LDA, by +0.051 and +0.000 eV per atom for their k-points, and by −0.239 and −0.080 for their size, after Kwee, Zhang and Krakauer (2008). The extrapolation to an endless crystal then changes the larger's by +0.029, and that to no time step by −0.060. The walks' statistics alone give an error of 0.019."], "on_the_method": {"uncertainty_of_the_calculation": {"cohesive energy": "0.07 eV per atom"}}}, "run_times": {"this_calculation": ["Quantum ESPRESSO, LDA ground states without and with the KZK finite-size correction (26 atoms, 4×4×4 k-mesh, 420 Ry cutoff): 11 min on 32 vCPUs (Intel Xeon)."]}}